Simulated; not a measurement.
{"formula": "HfCu6Ga6", "space_group": "Immm", "property": "plasma frequency and Fermi velocity", "method": {"name": "r²SCAN", "program": "The DFT code and BoltzTraP2 26.3.1", "known_error": "In our tests on 28 metals, its plasma frequencies missed the measured ones by 13% in the median and were mostly too high, most of all in the magnets Fe and FeSn, at 1.7 and 2.6 times the measured."}, "notes": ["BoltzTraP2 interpolated the bands from 463 irreducible k-points. The sums over the Fermi surface are at 300 K, without spin–orbit coupling. The plasma frequency is Drude's, unscreened. All electrons are taken to have one mean free path λ, which isn't calculated. Correlations that make electrons heavier are left out."], "structure": {"cell": {"a": 5.101, "b": 8.271, "c": 8.518}, "sites": [["Hf", "2a", 0, 0, 0], ["Cu", "4h", 0, 0.2567, 0.5], ["Cu", "8k", 0.25, 0.25, 0.25], ["Ga", "4g", 0, 0.3456, 0], ["Ga", "4i", 0, 0, 0.3411], ["Ga", "4j", 0.5, 0, 0.1711]], "relaxed_in": "r²SCAN", "starting_structure": "a calculated one from the Alexandria database"}, "values": {"plasma_frequency_eV": 5.13, "rms_fermi_velocity_1e5_m_per_s": 7.99, "resistivity_times_mean_free_path_1e-16_ohm_m2": 16.0, "lowest_plasma_frequency_eV": 4.94, "highest_plasma_frequency_eV": 5.33, "resistivity_times_mean_free_path_along_best_axis_1e-16_ohm_m2": 14.9, "resistivity_times_mean_free_path_along_worst_axis_1e-16_ohm_m2": 17.3}, "ground_state": {"method": "r²SCAN", "program": "dft", "energy_above_hull_meV_per_atom": 0, "magnetic_order": "none"}, "notes_on_the_results": {"notes": ["The plasma frequency is 5.33 eV along a, 5.10 along c and 4.94 along b, with a root mean square of 5.13. On their own k-mesh, these sums have 0.22 states per eV and atom at the Fermi level.", "The resistivity times λ is 14.9 × 10⁻¹⁶ Ω m² along a, 15.9 along c and 17.3 along b, with a harmonic mean of 16.0."]}, "run_times": {"this_property": ["r²SCAN single point with band energies, 5 runs (13 atoms, 256 k-points): from 12 s (bands at 72 k-points) to 36 s (bands at 320 k-points) on 16 vCPUs (AMD EPYC), summing to 2.0 min.", "BoltzTraP2, band interpolation and Boltzmann transport, 3 runs (13 atoms, 5 bands): from 6 s (72 irreducible k-points) to 11 s (463 irreducible k-points) on 4 vCPUs (AMD EPYC), summing to 24 s.", "Together these used 34 vCPU-minutes."]}}